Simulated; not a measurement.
{"formula": "K2PbP4O12", "space_group": "I-4", "property": "dielectric response", "method": {"name": "r²SCAN perturbation theory, at 0 K", "program": "dft", "known_error": "In our tests of r²SCAN on salts of Pb or Bi, without spin–orbit coupling, the static permittivity was typically 17% from the measured one and up to 68% (12 crystals), and no electronic permittivity under 10 was compared with a measurement."}, "notes": ["The indices and the reflectance, at normal incidence, hold well below the gap and above the vibrations, and the polarisability is by Clausius and Mossotti's relation. A single permittivity is a mean over directions, and the single index and the reflectance follow from the mean electronic permittivity. The principal indices are listed lowest first, and the birefringence is their spread.", "Tensors have x along a and y in the plane of a and b, and a Born tensor is that of the atom at its site's listed position, with a row for each direction of the field. An element's sites are numbered in the structure's order.", "The listed frequencies are harmonic, at Γ and transverse, with each degenerate set given once. Stability away from Γ wasn't calculated.", "The static permittivity is for a cell that keeps its shape, so it leaves out any part from a piezoelectric strain.", "The remaining notes are on the crystal's structure and ground state.", "The gap in r²SCAN is typically 20 to 30% too narrow, by our tests.", "With spin–orbit coupling a gap in r²SCAN is usually too narrow, so it needn't be nearer the real one than the gap without."], "caution": "The crystal's structure or ground state is in some doubt; see the notes after the results.", "structure": {"cell": {"a": 7.423, "c": 10.276}, "sites": [["K", "4e", 0, 0, 0.1729], ["Pb", "2c", 0, 0.5, 0.25], ["P", "8g", 0.1577, 0.2214, 0.5351], ["O", "8g", 0.0557, 0.8019, 0.562], ["O", "8g", 0.1105, 0.6959, 0.0381], ["O", "8g", 0.1919, 0.7578, 0.3348]], "relaxed_in": "r²SCAN", "starting_structure": "a calculated one from the Materials Cloud three-dimensional crystals database, as copied in the data set Massive Atomic Diversity"}, "values": {"static_permittivity": 9.58, "electronic_permittivity": 2.61, "ionic_permittivity": 6.97, "refractive_index": 1.62, "principal_refractive_indices": [1.613, 1.613, 1.619], "birefringence": 0.006, "reflectance_below_the_gap": 0.055, "electronic_polarisability_Å3_per_formula_unit": 23.6, "static_permittivity_tensor": [[8.8, 0, 0], [0, 8.8, 0], [0, 0, 11.1]], "electronic_permittivity_tensor": [[2.6, 0, 0], [0, 2.6, 0], [0, 0, 2.62]], "born_charges_e": [{"site": "K", "mean": 1.23, "tensor": [[1.11, -0.06, 0], [0.02, 1.37, 0], [0, 0, 1.22]]}, {"site": "Pb", "mean": 3.36, "tensor": [[3.21, 0.04, 0], [-0.04, 3.21, 0], [0, 0, 3.67]]}, {"site": "P", "mean": 3.47, "tensor": [[3.52, 0.07, 0.57], [0.06, 3.68, -0.17], [0.32, -0.54, 3.22]]}, {"site": "O1", "mean": -1.69, "tensor": [[-2.87, -0.33, 0.48], [-0.19, -1.02, -0.04], [0.34, -0.05, -1.17]]}, {"site": "O2", "mean": -1.58, "tensor": [[-1.88, 0.08, 0.76], [0.03, -1.23, 0.3], [0.67, 0.21, -1.64]]}, {"site": "O3", "mean": -1.67, "tensor": [[-1.31, -0.28, -0.34], [-0.38, -1.74, -0.93], [-0.51, -0.68, -1.94]]}], "infrared_active_frequencies_cm-1": [62, 67, 92, 106, 109, 120, 141, 151, 156, 189, 284, 311, 337, 354, 399, 491, 501, 547, 583, 705, 793, 954, 996, 1063, 1097, 1242, 1244], "permittivity_that_each_adds": [0.01, 1.07, 2.21, 0.84, 1.48, 0.0, 0.17, 0.11, 0.1, 0.0, 0.01, 0.0, 0.03, 0.0, 0.02, 0.01, 0.35, 0.03, 0.01, 0.04, 0.03, 0.25, 0.01, 0.02, 0.03, 0.07, 0.09], "other_optical_frequencies_cm-1": [95, 126, 152, 193, 330, 364, 437, 481, 573, 650, 868, 1150, 1241], "highest_polar_longitudinal_frequency_cm-1": 1314}, "ground_state": {"method": "r²SCAN", "program": "dft", "energy_above_hull_meV_per_atom": 0, "magnetic_order": "none"}, "notes_on_the_results": {"notes": ["Of the 6.97 that the ions add to the mean permittivity, 2.21 comes from the vibration at 92 cm⁻¹ (kinetic energy 49% O, 30% Pb and 16% P), 1.48 from that at 109 cm⁻¹ (51% K and 43% O) and 1.07 from that at 67 cm⁻¹ (63% Pb, 17% K and 14% O). The polar vibrations' mean frequency, weighted by what each adds and taken over inverse squares, is 98 cm⁻¹.", "The lowest optical vibration's kinetic energy is 73% K and 16% Pb, and the highest one's 52% O and 48% P.", "The remaining notes are on the crystal's structure and ground state.", "Learned potentials relaxed some other structures of this formula and put them higher, and DFT didn't calculate them, so one may still be lower."]}, "run_times": {"this_property": ["r²SCAN DFPT Γ-point phonons, permittivity and Born charges with their ground state (19 atoms, 3×3×3 k-mesh, further k-points of its own for the field's response): 52 s on 16 vCPUs (AMD EPYC)."]}}